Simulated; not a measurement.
{"formula": "Sr2CePtO6", "space_group": "P2_1/c", "property": "band gap", "method": {"name": "HSE06, without phonons or spin–orbit coupling, but for the values that name the coupling", "program": "dft", "known_error": "In our three tests on gaps that end in an empty f level, HSE06 without spin–orbit coupling lay 0 to 1.1 eV above the measured optical gap."}, "notes": ["If this gap lies between the filled and the empty d levels of Pt, excitations within that shell can absorb light far below it.", "The change that spin–orbit coupling makes to the gap is from HSE06 made self-consistent with it.", "Coordinates of k are in the reciprocal axes of the conventional cell."], "structure": {"cell": {"a": 5.831, "b": 5.87, "c": 10.063, "beta": 124.91}, "sites": [["Sr", "4e", 0.2611, 0.0368, 0.7519], ["Ce", "2a", 0, 0, 0], ["Pt", "2d", 0.5, 0, 0.5], ["O", "4e", 0.1867, 0.0184, 0.2626], ["O", "4e", 0.2666, 0.7028, 0.0404], ["O", "4e", 0.3401, 0.2246, 0.0397]], "relaxed_in": "r²SCAN", "starting_structure": "a calculated one from the Alexandria database"}, "values": {"band_gap_eV": 3.18, "gap_type": "indirect", "valence_top_at": "zone-boundary point k = (0.5, 0.5, −0.5)", "conduction_bottom_at": "zone-boundary point k = (0.5, 0, −0.5)", "least_direct_gap_eV": 3.31, "least_direct_gap_at": "zone-boundary point k = (0.5, 0.5, −0.5)", "band_gap_with_spin_orbit_eV": 3.01, "least_direct_gap_with_spin_orbit_eV": 3.08}, "ground_state": {"method": "r²SCAN", "program": "dft", "energy_above_hull_meV_per_atom": 0, "band_gap_eV": 1.65, "band_gap_with_spin_orbit_eV": 1.44, "magnetic_order": "none"}, "run_times": {"this_property": ["HSE06 single point with band energies, 2 runs (20 atoms): 61 s (18 k-points, bands at 3 k-points) and 3.5 min (36 k-points, bands at 7 k-points) on 16 vCPUs (Intel Xeon).", "HSE06+SOC single point with band energies (20 atoms, 18 k-points, bands at 3 k-points): 6.3 min on 32 vCPUs (Intel Xeon).", "Together these used 4.5 vCPU-hours."]}}